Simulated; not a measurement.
{"formula": "KSb", "space_group": "P2_1/c", "property": "relaxed structure and ground state", "method": {"name": "r²SCAN0", "program": "dft", "in_general": "The crystal is relaxed with density functional theory in a plane-wave PAW code, using r²SCAN0, a hybrid of r²SCAN with a quarter of exact exchange, with spin. DFT starts from a learned potential's guess (PET-MAD or PET-OMat) where that lies near the starting structure, and from the starting structure too where the guess goes far. A few collinear magnetic orders are tried wherever a moment survives, and the relaxation keeps the starting symmetry unless such an order lowers it. All this is at 0 K, for perfectly ordered crystals, without zero-point energy, spin–orbit coupling, a Hubbard U or long-range dispersion forces. Here r²SCAN relaxes each crystal first and searches its magnetic orders. r²SCAN0 then relaxes it again on a coarser k-mesh, and its energy is corrected to the usual mesh by the change that r²SCAN shows between the two. In HSE06, where we tested it, that leaves an error of about 2 meV per atom in an insulator, and up to 20 in a metal. Where both functionals give a crystal no moments and a gap of over 0.15 eV, and r²SCAN shows that the coarser mesh displaces its structure, that is corrected in the same way."}, "structure": {"cell": {"a": 7.23, "b": 6.931, "c": 13.458, "beta": 115.24}, "sites": [["K", "4e", 0.2192, 0.1014, 0.331], ["K", "4e", 0.2416, 0.6661, 0.5322], ["Sb", "4e", 0.3223, 0.1661, 0.6243], ["Sb", "4e", 0.3229, 0.6008, 0.2857]], "relaxed_in": "r²SCAN0", "starting_structure": "a measured one from the Crystallography Open Database", "before_relaxation": {"space_group": "P2_1/c", "cell": {"a": 7.156, "b": 6.917, "c": 13.355, "beta": 115.17}, "sites": [["K", "4e", 0.2189, 0.101, 0.3318], ["K", "4e", 0.2395, 0.6668, 0.5317], ["Sb", "4e", 0.3191, 0.1662, 0.6231], ["Sb", "4e", 0.3222, 0.6009, 0.2865]]}}, "values": {"volume_Å3_per_atom": 38.13, "density_g_per_cm3": 3.5, "formation_energy_eV_per_atom": -0.616, "band_gap_eV": 2.0, "least_direct_gap_eV": 2.02, "magnetic_order": "none"}, "measured": ["Measured at an unlisted temperature: a = 7.156 Å, b = 6.917 Å, c = 13.355 Å and β = 115.17° (Zeitschrift für Kristallographie 155, 307, 1981; COD 8103558). The relaxed volume is 2.0% larger. In the measured cell, the relaxed fractional coordinates put every atom within 0.03 Å of its measured place."], "notes_on_the_results": {"notes": ["Relaxed KSb: space group P2_1/c, 16 atoms in the primitive cell, 38.13 Å³ per atom, 3.50 g/cm³", "Neighbours: K1 has 6 Sb at 3.55 to 3.72 Å and 2 K at 3.88 and 4.01 Å [1 more Sb at 4.23 Å]. K2 has 6 Sb at 3.57 to 3.88 Å and 3 K (1 at 3.88, 1 at 3.96 and 1 at 4.01 Å) [1 more Sb at 4.35 Å]. Sb1 has 2 Sb at 2.83 and 2.85 Å (110° apart) and 6 K at 3.56 to 3.88 Å [1 more K at 4.35 Å]. Sb2 has 2 Sb at 2.83 and 2.85 Å (114° apart) and 6 K at 3.55 to 3.66 Å [1 more K at 4.23 Å].", "Formation energy: −0.616 eV per atom, from bcc K (space group Im-3m) and rhombohedral Sb (space group R-3m).", "Magnetism: no moments.", "r²SCAN had relaxed the crystal to 38.58 Å³ per atom.", "Band gap (r²SCAN0): 2.00 eV, indirect, from a point near k = (0.09, 0, 0.21) to a point near k = (0.26, 0, −0.03). At their nearest, the two edges' k-points lie 0.15 Å⁻¹ apart. The least direct gap is 2.02 eV, at a point near k = (0.22, 0, 0). On this structure r²SCAN's gap is 0.96 eV, and its least direct gap is 0.98 eV. Here k is in the reciprocal axes of the conventional cell."]}, "run_times": {"this_calculation": ["r²SCAN single point, 2 runs (16 atoms, 18 k-points): 18 s and 45 s (spin-polarised) on 4 vCPUs (Intel Xeon).", "r²SCAN single point (16 atoms, 96 k-points): 10 s on 16 vCPUs (AMD EPYC).", "r²SCAN relaxation, 2 runs (16 atoms): 8 s (60 k-points, 2 steps) and 9 s (18 k-points, 8 steps) on 16 vCPUs (AMD EPYC).", "r²SCAN0 relaxation (16 atoms, 18 k-points, 6 steps): 61 s on 32 vCPUs (AMD EPYC).", "r²SCAN single point with band energies, 3 runs (16 atoms, 18 k-points): from 6 s (bands at 30 k-points) to 19 s (bands at 68 k-points) on 16 vCPUs, summing to 37 s.", "r²SCAN0 single point with band energies (16 atoms, 24 k-points, bands at 3 k-points): 35 s on 32 vCPUs (AMD EPYC).", "Together these used 72 vCPU-minutes."]}}